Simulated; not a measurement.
{"formula": "YbH2", "space_group": "P6_3/mmc", "property": "orbital make-up of the electronic states", "method": {"name": "r²SCAN, with Löwdin's projections of the states", "program": "our DFT code", "known_error": "In our tests on 61 crystals, our DFT code and VASP agreed within 0.05 eV on a centre and 1 point on a share nine times in ten, but another choice of orbitals often changes a share by 10 to 60% of itself, and typically moves a centre by 0.1 eV, or by 0.3 for an early metal's d and 0.7 for a metal's p."}, "notes": ["Our DFT code projects the states on free atoms' orbitals, made orthogonal by Löwdin's method, and our own script averages over energy, so counts and shares are approximate.", "A shell's centre is the mean energy of the middle 80% of its filled states, over all its element's atoms, and its marks are the means around their 10% and 90% points. Its count includes its share of the bonds, so a formally empty shell has one too.", "Energies are from the Fermi level, and states are counted down to −12 eV, or −17 for Yb 5d. A shell may have gaps between its marks, so its centre is a mean and needn't be a level. Weight in a distant band can pull a mark far out, and the centre too.", "Densities of states are of both spins, and are converged to about 5%, except beside narrow peaks and in dips. Those at the Fermi level are averaged over about 0.1 eV, so beside a steep edge they take in its tail.", "The rest of the states lies in shells that aren't named, such as most elements' outer s, or in no orbital, as between the atoms. Most metals' empty p shells aren't projected on, so their neighbours' counts and shares take in part of that weight.", "The d shell of Yb is wide enough to take in part of the neighbours' states, so its weight in the filled states and at the Fermi level can be too high.", "These states are calculated without spin–orbit coupling, which would split Yb 4f.", "The remaining notes are on the crystal's structure and ground state.", "r²SCAN binds trivalent Yb too weakly, by about 0.6 eV for each Yb atom beyond its usual error, and divalent YbCl₂ by 0.4, in our tests against measurement."], "caution": "The crystal's structure or ground state is in some doubt; see the notes after the results.", "values": {"filled_shells": {"Yb 5d": {"electrons_per_atom": 1.7, "centre_eV": -4.99, "lower_mark_eV": -6.8, "upper_mark_eV": -1.4}, "Yb 4f": {"electrons_per_atom": 13.8, "centre_eV": -0.53, "lower_mark_eV": -0.6, "upper_mark_eV": -0.4}, "H 1s": {"electrons_per_atom": 1.1, "centre_eV": -5.36, "lower_mark_eV": -7.3, "upper_mark_eV": -3.8}}, "states_at_the_fermi_level_per_eV_per_atom": 0.13, "mean_states_per_eV_per_atom_in_ranges_from_the_fermi_level": {"−1.5 to 0 eV": 3.11, "−0.3 to 0 eV": 0.22, "0 to 0.3 eV": 0.12, "0 to 1.5 eV": 0.21}, "shares_at_the_fermi_level_percent": {"Yb 4f": 59, "Yb 5d": 30, "H 1s": 7, "the rest": 4}, "states_at_the_fermi_level_per_eV_per_atom_of_its_element": {"Yb 5d": 0.12, "Yb 4f": 0.23, "H 1s": 0.013}}, "structure": {"cell": {"a": 3.727, "c": 5.21}, "sites": [["Yb", "2c", "1/3", "2/3", 0.25], ["H", "2a", 0, 0, 0], ["H", "2d", "1/3", "2/3", 0.75]], "relaxed_in": "r²SCAN", "starting_structure": "a calculated one from the Open Quantum Materials Database"}, "ground_state": {"method": "r²SCAN", "program": "our DFT code", "energy_above_hull_meV_per_atom": 58, "magnetic_order": "none"}, "notes_on_the_results": {"notes": ["Within 1.5 eV of the Fermi level the density of states, per eV and atom and averaged over about 0.1 eV, is highest (17.08) at −0.50 eV. It stays above half of that from −0.62 to −0.38 eV. Unaveraged, it is under 0.002, as in a gap or a very light band, from about −2.23 to −1.08 eV.", "The remaining notes are on the crystal's structure and ground state.", "The crystal lies 58 meV per atom above another structure of this formula, one from the Materials Project in space group Fm-3m.", "r²SCAN puts ytterbium's filled 4f states too high, which often closes a gap. In that functional the crystal's electrons nearly fill whole bands, so the real one may well be a semiconductor.", "Spin–orbit coupling takes the ground state's density of states at the Fermi level from 0.13 to 0.26 per eV per atom."]}, "run_times": {"this_property": ["Our DFT code, r²SCAN single point with density of states (6 atoms, 847 k-points, 5,200-point k-mesh for the density of states): 16 s on 4 vCPUs (AMD EPYC)."]}}